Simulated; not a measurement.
{"property": "migration barrier, by several methods", "host": "YOF", "host_structure": "rhombohedral", "defect": "interstitial H", "charge": 1, "unpaired_electrons": 0, "definition": "The highest point of the lowest path that was found on which the guest can travel without end in at least one direction, counted from the defect's lowest form (a form is a relaxed local minimum), at a fixed charge and spin. As for diffusion in equilibrium, the path needn't pass through that form, though a guest that starts there has to get out of it first. The guest may take a host atom's site while that atom stays beside it (within 3.3 Å for the lowest form, unless the path has a lower one, and about 4.7 Å on the way, or 0.3 Å more in the larger cell). It leaves out the energy to form the defect, and any trapping at others. That path is r²SCAN's, for travel within the (0 0 1) plane. A rough first look in r²SCAN tried the charges +1 and −1. This one was taken as the lowest of those over part of the gap. It needn't be the stable one at a given Fermi level.", "in_every_method": "The structures are r²SCAN's, in fixed supercells on the host's r²SCAN lattice, and the other methods' values are at those. A method shares the doubts of those that it builds on. There is no zero-point, thermal or spin–orbit term, and the two functionals have no added dispersion term. The values are for supercells with no spin polarisation, and a state with opposite moments on two parts of the defect can be lower. A charged cell has a uniform background, and no correction, which would nearly cancel in a barrier.", "check_against_measurements": "The only measured barriers of interstitials in oxides were of H, Li and He in TiO₂, SnO₂ and In₂O₃. The methods agreed far better with each other than with those. The search can miss a lower form or path, which no later method would mend, and a measured barrier can include trapping or be along a harder direction.", "methods": [{"method": "r²SCAN", "program": "dft", "how": "Plane-wave PAW DFT, on the host's r²SCAN lattice, with the supercell fixed and all atoms free. Forms were relaxed from many starts and joined by climbing-image elastic bands, in r²SCAN at 420 eV, in 96 sites with one mean-value k-point. The search then went on from its low forms and hops in 288 sites with the Γ point. In all it took 82 relaxations and 61 bands in r²SCAN. r²SCAN's barrier is from single points on the deciding structures, at 520 eV with one mean-value k-point. Those runs were made earlier, and aren't among the times below.", "known_error": "It missed 5 measured barriers in oxides by 0.42 eV on average (at worst 1.16 too low).", "barrier_eV": 0.37}, {"method": "HSE06", "program": "dft", "how": "r²SCAN's value, plus the change from r²SCAN to HSE06 in self-consistent single points, in 96 sites at 520 eV with one mean-value k-point.", "known_error": "It missed 5 measured barriers in oxides by 0.44 eV on average (at worst 1.17 too low).", "barrier_eV": 0.37}, {"method": "RPA+ on r²SCAN's orbitals", "program": "dft", "how": "r²SCAN's value, plus the change from r²SCAN to exact exchange with random-phase correlation and a local short-range correction, evaluated once on r²SCAN's orbitals. That is for the whole cell of 96 sites at 500 eV, without the cores' correlation, at the one k-point (½, ½, 0).", "known_error": "It missed 5 measured barriers in oxides by 0.47 eV on average (at worst 1.16 too low). Another k-point moved its change by up to 0.24 eV in a test with a small gap, and by 0.03 or less in four others.", "barrier_eV": 0.45, "each_run_with_its_scf": ["22.8 minutes on 32 vCPUs, with 23 GiB", "26.5 minutes on 32 vCPUs, with 23 GiB"]}, {"method": "RPA+ on HSE06's orbitals", "program": "dft", "how": "HSE06's value, plus the change from HSE06 to exact exchange with random-phase correlation and a local short-range correction, evaluated once on HSE06's orbitals. That is for the whole cell of 96 sites at 500 eV, without the cores' correlation, at the one k-point (½, ½, 0).", "known_error": "It missed 5 measured barriers in oxides by 0.47 eV on average (at worst 1.16 too low). Other k-points moved its change by up to 0.05 eV in five hops in Si and Ge.", "barrier_eV": 0.44, "each_run_with_its_scf": ["29.2 minutes on 32 vCPUs, with 29 GiB", "30.4 minutes on 32 vCPUs, with 29 GiB"]}, {"method": "CCSD(T) embedded in RPA+", "program": "dft", "how": "The value in RPA+ on HSE06's orbitals, plus the change when coupled cluster with singles, doubles and perturbative triples replaces it for 56 electrons on and around 1 H, 2 O, 2 Y and 3 F, in the same cell and at the same k-point. It keeps about 8 to 11 virtual natural orbitals for each occupied one, with an MP2 correction for more. The rest of the crystal stays in RPA+.", "known_error": "It missed 5 measured barriers in oxides by 0.46 eV on average (at worst 1.13 too low). A larger region or more virtual orbitals moved it by up to 0.03 eV in five simple closed-shell hops.", "barrier_eV": 0.42, "each_run_with_its_scf_and_rpa": ["65.8 minutes on 32 vCPUs, with 38 GiB", "62.0 minutes on 32 vCPUs, with 37 GiB"]}], "warnings_in_those_runs": {"correlation_precision": "With these settings, the correlated method runs partly below double precision."}, "structures": {"about": "r²SCAN's places in the smaller cell, in Å, of the atoms near the change, at the minimum and then at the saddle, where like atoms are paired by nearness. The saddle needn't lie beside the minimum, so the arrows needn't show a single hop, and an atom's periodic image may be nearer to the guest than the place that is shown. A star marks CCSD(T)'s region.", "unit_cell_ang": [[3.796, 0.0, 0.0], [-1.898, 3.288, 0.0], [0.0, 0.0, 18.905]], "supercell_ang": [[-7.593, -4.384, -6.302], [0.0, 8.767, -6.302], [7.593, -4.384, -6.302]], "atoms": ["H* 0.00 0.00 0.00 → -0.95 0.55 2.20", "O* 0.00 0.00 0.97 → -0.14 0.08 1.44", "O* -1.82 1.05 2.99 → -1.76 1.02 2.96", "Y* -2.04 1.17 0.76 → -2.04 1.18 0.55", "Y* 0.00 0.00 3.73 → 0.15 -0.09 3.85", "F* 0.00 2.26 -0.27 → -0.03 2.16 -0.29", "F* 1.95 -1.13 -0.27 → 1.85 -1.07 -0.22", "F* -1.95 -1.13 -0.27 → -1.88 -1.06 -0.29", "Y 2.04 1.17 0.76 → 1.90 1.10 0.81", "Y 0.00 -2.35 0.76 → -0.01 -2.19 0.81", "F 1.89 1.09 -1.60 → 1.90 1.09 -1.63", "F -1.89 1.09 -1.60 → -1.93 1.11 -1.70", "F 0.00 -2.18 -1.60 → 0.00 -2.19 -1.63", "O -3.83 0.02 1.34 → -3.80 0.04 1.31", "O 0.00 -2.10 2.99 → 0.04 -2.18 3.09", "O 1.82 1.05 2.99 → 1.91 1.05 3.09", "O -1.93 3.30 1.34 → -1.94 3.27 1.31", "F 0.00 2.19 4.68 → -0.01 2.15 4.69", "F -1.90 -1.10 4.68 → -1.87 -1.07 4.69", "Y -1.89 3.29 3.61 → -1.89 3.29 3.60", "Y -3.80 -0.01 3.61 → -3.79 -0.01 3.60", "O 0.00 0.00 -3.22 → -0.01 0.00 -3.25"]}, "run_times": ["r²SCAN single point, in the DFT code, 2 runs (97 atoms): 11 to 12 s each on 16 vCPUs (AMD EPYC).", "HSE06 single point, in the DFT code, 2 runs (97 atoms): 61 s each on 16 vCPUs (AMD EPYC).", "RPA+ single point on r²SCAN's orbitals, in the DFT code, 2 runs (97 atoms): 1,370 to 1,592 s each on 32 vCPUs (AMD EPYC).", "RPA+ single point on HSE06's orbitals, in the DFT code, 2 runs (97 atoms): 1,757 to 1,829 s each on 32 vCPUs (AMD EPYC).", "CCSD(T) within RPA+ single point on HSE06's orbitals, in the DFT code, 2 runs (97 atoms): 3,723 to 3,948 s each on 32 vCPUs (AMD EPYC)."]}